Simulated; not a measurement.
{"formula": "Ho5Pt4", "space_group": "Pnma", "property": "relaxed structure and formation energy", "method": {"name": "r²SCAN", "program": "our DFT code", "known_error": "On compounds of trivalent lanthanides with 4f in the core in our tests, it missed measured volumes by 1.5% and five formation enthalpies by 0.1 eV per atom on average. Its competing phases and elements may have used any of our builds. Put on one zero, their energies agreed within 0.13 meV per atom in nine of ten, but about one magnetic run in fifty ended in another state."}, "notes": ["A learned potential took the relaxation's first steps, and DFT finished it. No distortion of lower symmetry was looked for, except any that an order of spins or orbitals brings, so the crystal may be unstable against one.", "The hull is built from a list of measured and predicted phases of these elements, in the same method. Most of those were relaxed by a learned potential and then loosely by DFT, which in a few left the potential's cell as it was.", "The states at the Fermi level are averaged over about 0.1 eV.", "A label such as Ho1 counts that element's sites, in the structure's order.", "Our list of phases has no other structure of this formula, so none was compared.", "Ho is calculated as trivalent, with its 4f electrons held in the core, so their moment and levels are left out. Its PAW file is pslibrary's, regenerated with an added f projector that was set by agreement with VASP."], "values": {"formation_energy_eV_per_atom": -1.291, "energy_above_hull_meV_per_atom": 6, "band_gap_eV": 0.0, "states_at_fermi_level_per_eV_per_atom": 0.64, "unenhanced_sommerfeld_coefficient_mJ_per_K2_per_mol_of_atoms": 1.51, "density_g_per_cm3": 13.22, "volume_Å3_per_atom": 22.39, "magnetic_order_without_4f_moments": "none", "dimensions_of_bonding": 3, "is_polar": false, "nearest_neighbours_Å": {"Pt–Pt": 2.77, "Ho–Pt": 2.79}, "neighbours": {"Ho1": "6 Pt at 2.79 to 3.15 Å and 8 Ho at 3.39 to 3.52 Å", "Ho2": "7 Pt at 2.93 to 3.28 Å and 4 Ho at 3.50 to 3.68 Å", "Ho3": "6 Pt at 2.80 to 2.97 Å and 5 Ho at 3.39 to 3.69 Å", "Pt1": "1 Pt at 2.77 Å and 8 Ho at 2.87 to 3.18 Å", "Pt2": "1 Pt at 2.77 Å and 8 Ho at 2.79 to 3.28 Å", "Pt3": "8 Ho at 2.80 to 3.24 Å and 1 Pt at 3.04 Å"}, "lowest_mixture_of_other_formulas": [{"formula": "HoPt", "space_group": "Pnma", "share_of_atoms": 0.667, "formation_energy_eV_per_atom": -1.416, "structure_is_from": "the Materials Project"}, {"formula": "Ho2Pt", "space_group": "Pnma", "share_of_atoms": 0.333, "formation_energy_eV_per_atom": -1.059, "structure_is_from": "the Materials Project"}], "energy_above_that_mixture_meV_per_atom": 6}, "structure": {"cell": {"a": 7.433, "b": 14.439, "c": 7.512}, "sites": [["Ho", "4c", 0.1829, 0.25, 0.0112], ["Ho", "8d", 0.0009, 0.5932, 0.6804], ["Ho", "8d", 0.1557, 0.6222, 0.1664], ["Pt", "4c", 0.0481, 0.25, 0.6134], ["Pt", "4c", 0.3167, 0.25, 0.3579], ["Pt", "8d", 0.1851, 0.0413, 0.9665]], "relaxed_in": "r²SCAN", "before_relaxation": {"source": "a calculated one from the Materials Project", "space_group": "Pnma", "cell": {"a": 7.449, "b": 14.431, "c": 7.531}, "sites": [["Ho", "4c", 0.1819, 0.25, 0.0113], ["Ho", "8d", 0.0018, 0.5936, 0.68], ["Ho", "8d", 0.1562, 0.6222, 0.1673], ["Pt", "4c", 0.0475, 0.25, 0.6126], ["Pt", "4c", 0.3161, 0.25, 0.3581], ["Pt", "8d", 0.1844, 0.0414, 0.9674]]}}, "notes_on_the_results": {"notes": ["The formation energy is relative to hcp Ho (with weak ferromagnetic 5d moments in r²SCAN; another order or stacking of that metal may lie slightly lower) and fcc Pt.", "The relaxed crystal is itself among the listed phases, one from the Materials Project, and the Materials Project or the COD lists a sample in its space group.", "Formation energies here have false steps from one lanthanide to the next. The energy above the hull mostly cancels these steps. These calculations overstate the lanthanides' contraction.", "No lower state came from starting with parallel spins.", "A further run with spin–orbit coupling didn't finish.", "In r²SCAN the crystal came out without moments, but a metal with much Ho can have a lower state with weak 5d moments, as the element has. Its formation energy, and any height above the hull, would then be slightly too high."]}, "run_times": {"relaxation_and_ground_state": ["The learned potential PET-OMat, first guess at the structure, which DFT may not use (36 atoms): 11 s on 4 vCPUs (Intel Xeon).", "Our DFT code, r²SCAN single point, 5 runs (36 atoms): from 21 s to 49 s (both of those: 48 k-points, spin-polarised, light settings) on 16 vCPUs, summing to 2.7 min.", "Our DFT code, r²SCAN relaxation (36 atoms, 48 k-points, 6 steps): 39 s on 16 vCPUs (AMD EPYC).", "Our DFT code, r²SCAN single point with band energies (36 atoms, 64 k-points, bands at 84 k-points): 57 s on 16 vCPUs (AMD EPYC)."]}}